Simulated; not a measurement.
{"formula": "Zn4AsPI2", "space_group": "I-4", "property": "electric field gradients and quadrupole couplings", "method": {"name": "r²SCAN+rVV10", "program": "dft", "known_error": "In our tests on 74 crystals, 83 quadrupole couplings of various elements lay typically 10% from the measured ones, and within 25% four times in five, though small ones can be far off."}, "notes": ["The gradients are for atoms at rest. Vzz is the tensor's principal value of largest size. A coupling is the size of eQVzz/h, for the isotope's tabulated quadrupole moment Q (Stone, IAEA, INDC(NDS)-0833, 2021). A site's number counts its element's sites in the structure's order.", "Spin–orbit coupling is left out, which can move the gradients at and beside I. In our tests it moved some heavy elements' by next to nothing, and Bi's in Bi₂Se₃ by over half.", "The remaining notes are on the crystal's structure and ground state.", "The gap in r²SCAN+rVV10 is typically 20 to 30% too narrow, by our tests.", "With spin–orbit coupling a gap in r²SCAN+rVV10 is usually too narrow, so it needn't be nearer the real one than the gap without."], "structure": {"cell": {"a": 5.949, "c": 11.752}, "sites": [["Zn", "8g", 0.1697, 0.2564, 0.1272], ["As", "2a", 0, 0, 0], ["P", "2c", 0, 0.5, 0.25], ["I", "2b", 0, 0, 0.5], ["I", "2d", 0, 0.5, 0.75]], "relaxed_in": "r²SCAN+rVV10", "starting_structure": "a calculated one from the Open Quantum Materials Database"}, "values": {"sites": {"Zn": {"Vzz_1e21_V_per_m2": -13.5, "asymmetry": 0.33, "isotope": "67Zn", "quadrupole_coupling_size_MHz": 39.9, "highest_NQR_line_MHz": 11.7}, "As": {"Vzz_1e21_V_per_m2": 1.06, "asymmetry": 0.0, "isotope": "75As", "quadrupole_coupling_size_MHz": 8.0, "highest_NQR_line_MHz": 4.0}, "P": {"Vzz_1e21_V_per_m2": 0.36, "asymmetry": 0.0}, "I1": {"Vzz_1e21_V_per_m2": -4.29, "asymmetry": 0.0, "Vzz_axis": "along c", "isotope": "127I", "quadrupole_coupling_size_MHz": 71.3, "highest_NQR_line_MHz": 21.4}, "I2": {"Vzz_1e21_V_per_m2": -7.97, "asymmetry": 0.0, "Vzz_axis": "along c", "isotope": "127I", "quadrupole_coupling_size_MHz": 133, "highest_NQR_line_MHz": 39.8}}}, "ground_state": {"method": "r²SCAN+rVV10", "program": "dft", "energy_above_hull_meV_per_atom": 2, "magnetic_order": "none"}, "notes_on_the_results": {"notes": ["By Löwdin's projections, I1's p orbital along the axis of Vzz holds 1.87 electrons, and the two across it 1.85 each on average; I2's p orbital along the axis of Vzz holds 1.88 electrons, and the two across it 1.85 each on average. These counts move charge from anions to cations, so they compare only between sites with like neighbours, and to about 0.03 electron. In our tests an imbalance of under 0.2 electron followed the gradient poorly."]}, "run_times": {"this_property": ["r²SCAN+rVV10 single point with electric field gradients (8 atoms, 200 k-points): 35 s on 4 vCPUs (Intel Xeon).", "r²SCAN+rVV10 single point (8 atoms, 200 k-points): 38 s on 4 vCPUs (Intel Xeon).", "Together these used 4.9 vCPU-minutes."]}}